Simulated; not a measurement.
{"material": "amorphous Ta₂O₅ on Ge", "family": "amorphous insulators on silicon, germanium and other cubic channels", "design": {"channel": "Ge", "host": "Ta", "guest": "Ta", "share": 0.5, "nitrogen": 0}, "what": "one periodic stack of amorphous Ta₂O₅ and Ge(001), with two interfaces", "formula": "Ta34Ge88O101", "method": "A stack is periodic, with two abrupt interfaces on Ge(001), and has no native oxide, interlayer, hydrogen or fixed charge. The insulator has just enough extra anions to take the electrons of the faces' cut bonds. The insulator was melted and quenched between the faces by the learned potential PET-MAD, with every mass set to 25 u, under restraints that keep the channel whole, its back bonds free of anions, the anions apart and the film unpolarised. Then r²SCAN relaxed it for up to about eight steps at one k-point, with the channel's inner planes held, and lined up the two sides by the potentials at their atoms. The insulator's edges are medians over 6 cells of the glass alone, which PET-MAD quenched and r²SCAN relaxed. They are from PBE0 with 1/ε∞ of exact exchange, in one snapshot of PET-MAD's zero-point and 300 K vibrations. The channel's edges are HSE06's at r²SCAN's lattice, with the valence edge raised as spin–orbit coupling raises r²SCAN's. The code is our DFT code, but for the channel's lattice and spin–orbit shift and the glass's ε∞, which are VASP's.", "check_against_measurements": {"summary": "This method failed its check, against internal photoemission from one group on 12 channels and photoemission from seven groups on silicon. Between channels, a change in the insulator's conduction edge over the channel's valence edge was 0.68 eV off (root mean square), where 0.5 was allowed and predicting no change gives 0.70. A change of insulator was 0.69 eV off for electrons, against 0.64, and 0.87 for holes, against 0.92. Without silica, both were about twice as far off as predicting no change. Against internal photoemission, the conduction edges of insulators other than silica lay 0.5 eV too low on silicon, on average, and 0.5 eV too high on germanium. Barriers for holes were 0.7 eV too high on average, and Al₂O₃'s and HfO₂'s on silicon 0.9 to 2.3 eV too high. Nine of the alloy channels weren't compared, SiGe among them. The channel's gap, which the barrier for electrons subtracts, is unchecked, as are the density, the permittivity and the bonds.", "properties": {}}, "caveats": ["The potential feels no long-range field, and it sets where the ions near the interface end up, and so the interface's dipole. Melting eight pairs again in r²SCAN moved their mean barriers by up to 0.7 eV, and the standard errors leave that out.", "A stack has a gap if r²SCAN gives it over 0.3 eV at its one k-point. The others are averaged in, and the mean is unsound if they are the majority.", "By our own rule, a cell is partly crystallised if its cations' strongest Bragg peak is over half a perfect crystal's. Glassy ones have 0.15 to 0.4 of it, and some lie between.", "The hybrid's gaps of these glasses can miss those of real films by about 2 eV either way. Silica's is 9.9 eV against a measured 8.9 (Afanas'ev and Stesmans, 2000)."], "this_stack": {"electron_barrier_ev": 1.015, "hole_barrier_ev": 4.046, "r2scan_gap_at_one_k_point_ev": 0.784}, "mean_of_all_stacks": {"electron_barrier_ev": 1.592, "hole_barrier_ev": 3.469, "percent_with_a_gap": 100.0}, "partly_crystallised": false, "strongest_bragg_peak_of_the_cations": 0.211, "mean_atom_of_the_channel_faces": {"bonds_to_insulator_anions": 2.188, "bonds_to_insulator_cations": 0.0, "bonds_along_the_face": 0.0, "share_with_under_four_bonds": 0.0}, "largest_force_left_ev_angstrom": 0.333, "quench_ps": 13.8, "structure_from_learned_potential": {"lattice_angstrom": [[11.361, 0.0, 0.0], [0.0, 11.361, 0.0], [0.0, 0.0, 32.926]], "sites_fractional": [["Ge", 0.0016, 0.0049, 0.4301], ["Ge", 0.2884, 0.3002, 0.4335], ["Ge", 0.9774, 0.4813, 0.4345], ["Ge", 0.2786, 0.7644, 0.4277], ["Ge", 0.4367, 0.9927, 0.4497], ["Ge", 0.7734, 0.2699, 0.4304], ["Ge", 0.4952, 0.4974, 0.4187], ["Ge", 0.6796, 0.714, 0.4288], ["Ge", 0.1243, 0.3805, 0.3908], ["Ge", 0.3759, 0.1307, 0.3932], ["Ge", 0.1286, 0.8758, 0.3893], ["Ge", 0.3704, 0.6263, 0.381], ["Ge", 0.6324, 0.3703, 0.3852], ["Ge", 0.8771, 0.1272, 0.3868], ["Ge", 0.5996, 0.8902, 0.3916], ["Ge", 0.8625, 0.6276, 0.3935], ["Ge", 0.0044, 0.2519, 0.3459], ["Ge", 0.2517, 0.0043, 0.347], ["Ge", 0.997, 0.7479, 0.3482], ["Ge", 0.2433, 0.4977, 0.344], ["Ge", 0.5025, 0.2448, 0.346], ["Ge", 0.7473, 0.9944, 0.347], ["Ge", 0.5025, 0.7554, 0.3437], ["Ge", 0.754, 0.5025, 0.3449], ["Ge", 0.125, 0.125, 0.3019], ["Ge", 0.375, 0.375, 0.3019], ["Ge", 0.125, 0.625, 0.3019], ["Ge", 0.375, 0.875, 0.3019], ["Ge", 0.625, 0.125, 0.3019], ["Ge", 0.875, 0.375, 0.3019], ["Ge", 0.625, 0.625, 0.3019], ["Ge", 0.875, 0.875, 0.3019], ["Ge", 0.0, 0.0, 0.2588], ["Ge", 0.25, 0.25, 0.2588], ["Ge", 0.0, 0.5, 0.2588], ["Ge", 0.25, 0.75, 0.2588], ["Ge", 0.5, 0.0, 0.2588], ["Ge", 0.75, 0.25, 0.2588], ["Ge", 0.5, 0.5, 0.2588], ["Ge", 0.75, 0.75, 0.2588], ["Ge", 0.125, 0.375, 0.2156], ["Ge", 0.375, 0.125, 0.2156], ["Ge", 0.125, 0.875, 0.2156], ["Ge", 0.375, 0.625, 0.2156], ["Ge", 0.625, 0.375, 0.2156], ["Ge", 0.875, 0.125, 0.2156], ["Ge", 0.625, 0.875, 0.2156], ["Ge", 0.875, 0.625, 0.2156], ["Ge", 0.0, 0.25, 0.1725], ["Ge", 0.25, 0.0, 0.1725], ["Ge", 0.0, 0.75, 0.1725], ["Ge", 0.25, 0.5, 0.1725], ["Ge", 0.5, 0.25, 0.1725], ["Ge", 0.75, 0.0, 0.1725], ["Ge", 0.5, 0.75, 0.1725], ["Ge", 0.75, 0.5, 0.1725], ["Ge", 0.125, 0.125, 0.1294], ["Ge", 0.375, 0.375, 0.1294], ["Ge", 0.125, 0.625, 0.1294], ["Ge", 0.375, 0.875, 0.1294], ["Ge", 0.625, 0.125, 0.1294], ["Ge", 0.875, 0.375, 0.1294], ["Ge", 0.625, 0.625, 0.1294], ["Ge", 0.875, 0.875, 0.1294], ["Ge", 0.0074, 0.9901, 0.0872], ["Ge", 0.245, 0.2586, 0.0887], ["Ge", 0.9927, 0.507, 0.0837], ["Ge", 0.2503, 0.75, 0.0852], ["Ge", 0.499, 0.0049, 0.085], ["Ge", 0.7512, 0.2496, 0.0854], ["Ge", 0.4993, 0.4966, 0.0861], ["Ge", 0.7475, 0.7553, 0.0843], ["Ge", 0.1306, 0.3868, 0.0456], ["Ge", 0.3698, 0.1406, 0.0466], ["Ge", 0.1204, 0.866, 0.0392], ["Ge", 0.3921, 0.6395, 0.0448], ["Ge", 0.6197, 0.3699, 0.0414], ["Ge", 0.8953, 0.1291, 0.049], ["Ge", 0.6357, 0.8942, 0.0404], ["Ge", 0.8647, 0.6305, 0.0372], ["Ge", 0.027, 0.2416, 0.0051], ["Ge", 0.2327, 0.0258, 0.0074], ["Ge", 0.9601, 0.7836, 0.9908], ["Ge", 0.2532, 0.5194, 0.0057], ["Ge", 0.4954, 0.2399, 0.9941], ["Ge", 0.785, 0.0215, 0.9987], ["Ge", 0.5345, 0.7475, 0.9949], ["Ge", 0.7142, 0.5158, 0.9969], ["O", 0.2342, 0.5563, 0.7152], ["Ta", 0.2057, 0.1107, 0.5067], ["O", 0.0458, 0.6441, 0.8616], ["O", 0.8535, 0.7852, 0.5579], ["O", 0.0141, 0.4704, 0.686], ["O", 0.7113, 0.7605, 0.48], ["Ta", 0.1107, 0.0535, 0.8339], ["Ta", 0.6807, 0.1705, 0.6711], ["O", 0.7694, 0.1448, 0.9612], ["O", 0.8752, 0.9099, 0.9761], ["O", 0.826, 0.2968, 0.8869], ["O", 0.093, 0.7913, 0.5477], ["O", 0.9593, 0.723, 0.4874], ["O", 0.1817, 0.3147, 0.5714], ["Ta", 0.8383, 0.9043, 0.808], ["O", 0.1555, 0.5908, 0.9718], ["Ta", 0.9847, 0.7491, 0.5907], ["O", 0.3958, 0.8868, 0.8933], ["O", 0.723, 0.4263, 0.9517], ["O", 0.8134, 0.1906, 0.8054], ["O", 0.2314, 0.698, 0.8986], ["Ta", 0.5023, 0.3877, 0.8126], ["Ta", 0.4398, 0.0819, 0.6006], ["O", 0.328, 0.4242, 0.9725], ["O", 0.1511, 0.0181, 0.6351], ["O", 0.6516, 0.3132, 0.8233], ["O", 0.1797, 0.5002, 0.6302], ["O", 0.4117, 0.3512, 0.8568], ["O", 0.6406, 0.7188, 0.7812], ["O", 0.9867, 0.1574, 0.6136], ["O", 0.3182, 0.0067, 0.4862], ["O", 0.4779, 0.2888, 0.9425], ["O", 0.5142, 0.2743, 0.764], ["O", 0.3432, 0.3614, 0.692], ["Ta", 0.4299, 0.0078, 0.8496], ["O", 0.5331, 0.7227, 0.8695], ["Ta", 0.9394, 0.6117, 0.6908], ["O", 0.8947, 0.9311, 0.4591], ["O", 0.0127, 0.3569, 0.8458], ["O", 0.9499, 0.9994, 0.8341], ["Ta", 0.8679, 0.2597, 0.5943], ["O", 0.7659, 0.2879, 0.6374], ["Ta", 0.1043, 0.6576, 0.5099], ["O", 0.878, 0.3695, 0.4513], ["O", 0.0467, 0.7153, 0.7086], ["O", 0.3931, 0.4567, 0.7697], ["O", 0.5883, 0.5956, 0.4464], ["O", 0.1376, 0.9706, 0.7791], ["Ta", 0.6572, 0.1561, 0.7857], ["O", 0.5946, 0.7803, 0.6938], ["O", 0.4547, 0.878, 0.8126], ["O", 0.5233, 0.1066, 0.8158], ["O", 0.1469, 0.8834, 0.8521], ["O", 0.1118, 0.1891, 0.7983], ["Ta", 0.2717, 0.5842, 0.7674], ["O", 0.9858, 0.7182, 0.9424], ["O", 0.9336, 0.8943, 0.6217], ["Ta", 0.7182, 0.5718, 0.7769], ["Ta", 0.087, 0.8631, 0.7422], ["Ta", 0.0869, 0.3138, 0.9001], ["O", 0.1336, 0.7729, 0.6255], ["O", 0.1458, 0.2706, 0.6496], ["Ta", 0.4886, 0.3882, 0.717], ["O", 0.3635, 0.7415, 0.6571], ["O", 0.633, 0.4605, 0.7501], ["O", 0.511, 0.0758, 0.8952], ["Ta", 0.8378, 0.3386, 0.8316], ["O", 0.3105, 0.1105, 0.56], ["Ta", 0.0786, 0.3447, 0.7857], ["Ta", 0.4679, 0.6968, 0.6989], ["O", 0.2476, 0.2556, 0.4841], ["O", 0.5783, 0.3031, 0.6809], ["O", 0.2228, 0.8773, 0.7034], ["Ta", 0.1826, 0.1681, 0.6004], ["O", 0.0057, 0.5953, 0.5656], ["O", 0.343, 0.1845, 0.6281], ["O", 0.1686, 0.4856, 0.7977], ["Ta", 0.1192, 0.4675, 0.5798], ["Ta", 0.3993, 0.7028, 0.9063], ["Ta", 0.473, 0.9852, 0.9419], ["O", 0.5404, 0.092, 0.9802], ["Ta", 0.0777, 0.5916, 0.9203], ["O", 0.7078, 0.2091, 0.4744], ["O", 0.4112, 0.8402, 0.4407], ["O", 0.1914, 0.46, 0.8997], ["O", 0.2179, 0.716, 0.4744], ["O", 0.4191, 0.5398, 0.9061], ["O", 0.1308, 0.1271, 0.9886], ["O", 0.9222, 0.3684, 0.7759], ["O", 0.4121, 0.6948, 0.7555], ["O", 0.5513, 0.119, 0.5583], ["O", 0.9102, 0.6597, 0.6379], ["O", 0.5068, 0.539, 0.6905], ["Ta", 0.4995, 0.7191, 0.8143], ["O", 0.8247, 0.6039, 0.7339], ["O", 0.2085, 0.5492, 0.5415], ["O", 0.0564, 0.5194, 0.4784], ["O", 0.959, 0.3858, 0.5808], ["O", 0.1655, 0.7263, 0.781], ["O", 0.6207, 0.6282, 0.9773], ["O", 0.5578, 0.0211, 0.4818], ["O", 0.6798, 0.1451, 0.7278], ["O", 0.3742, 0.9369, 0.6142], ["O", 0.7662, 0.9793, 0.5243], ["O", 0.0016, 0.2493, 0.9459], ["O", 0.2841, 0.0703, 0.8433], ["O", 0.9347, 0.8348, 0.7673], ["O", 0.3983, 0.4049, 0.448], ["Ta", 0.1711, 0.7293, 0.8423], ["O", 0.0748, 0.1577, 0.876], ["Ta", 0.8405, 0.8324, 0.5021], ["O", 0.5716, 0.0878, 0.6407], ["O", 0.3211, 0.9827, 0.9647], ["O", 0.1368, 0.3329, 0.7325], ["O", 0.0094, 0.9696, 0.7043], ["O", 0.2411, 0.2592, 0.9135], ["Ta", 0.1798, 0.3995, 0.6813], ["Ta", 0.6659, 0.1026, 0.5162], ["Ta", 0.9745, 0.0182, 0.652], ["O", 0.8844, 0.3393, 0.9989], ["O", 0.9809, 0.4586, 0.9214], ["O", 0.7937, 0.5009, 0.8216], ["O", 0.5748, 0.8631, 0.9538], ["O", 0.7053, 0.9949, 0.7901], ["O", 0.8217, 0.0783, 0.6635], ["O", 0.3339, 0.6608, 0.8282], ["Ta", 0.2496, 0.8619, 0.6477], ["O", 0.5563, 0.5429, 0.8188], ["O", 0.7955, 0.7923, 0.8408], ["O", 0.1003, 0.1038, 0.5519], ["Ta", 0.827, 0.2963, 0.9471], ["Ta", 0.3588, 0.3817, 0.9172], ["O", 0.7773, 0.2033, 0.5529], ["O", 0.0891, 0.0753, 0.4677], ["O", 0.4045, 0.7278, 0.9614]]}, "structure_after_r2scan": {"lattice_angstrom": [[11.361, 0.0, 0.0], [0.0, 11.361, 0.0], [0.0, 0.0, 32.926]], "sites_fractional": [["Ge", 0.0011, 0.0025, 0.4282], ["Ge", 0.2883, 0.3005, 0.4328], ["Ge", 0.9762, 0.4799, 0.4334], ["Ge", 0.2776, 0.7626, 0.4266], ["Ge", 0.4479, 0.987, 0.4435], ["Ge", 0.7731, 0.2715, 0.4286], ["Ge", 0.4953, 0.4959, 0.4189], ["Ge", 0.6804, 0.7097, 0.4293], ["Ge", 0.125, 0.3818, 0.3908], ["Ge", 0.3738, 0.1328, 0.393], ["Ge", 0.1285, 0.8745, 0.3886], ["Ge", 0.3709, 0.6246, 0.381], ["Ge", 0.631, 0.3704, 0.3843], ["Ge", 0.8773, 0.1276, 0.3864], ["Ge", 0.6034, 0.8869, 0.3924], ["Ge", 0.8618, 0.6266, 0.394], ["Ge", 0.0052, 0.2524, 0.3453], ["Ge", 0.2515, 0.0046, 0.3463], ["Ge", 0.9961, 0.7463, 0.3475], ["Ge", 0.2437, 0.4972, 0.3431], ["Ge", 0.5006, 0.2443, 0.3451], ["Ge", 0.7468, 0.994, 0.3466], ["Ge", 0.5028, 0.7555, 0.3437], ["Ge", 0.7541, 0.5024, 0.3444], ["Ge", 0.125, 0.125, 0.3019], ["Ge", 0.375, 0.375, 0.3019], ["Ge", 0.125, 0.625, 0.3019], ["Ge", 0.375, 0.875, 0.3019], ["Ge", 0.625, 0.125, 0.3019], ["Ge", 0.875, 0.375, 0.3019], ["Ge", 0.625, 0.625, 0.3019], ["Ge", 0.875, 0.875, 0.3019], ["Ge", 0.0, 0.0, 0.2588], ["Ge", 0.25, 0.25, 0.2588], ["Ge", 0.0, 0.5, 0.2588], ["Ge", 0.25, 0.75, 0.2588], ["Ge", 0.5, 0.0, 0.2588], ["Ge", 0.75, 0.25, 0.2588], ["Ge", 0.5, 0.5, 0.2588], ["Ge", 0.75, 0.75, 0.2588], ["Ge", 0.125, 0.375, 0.2156], ["Ge", 0.375, 0.125, 0.2156], ["Ge", 0.125, 0.875, 0.2156], ["Ge", 0.375, 0.625, 0.2156], ["Ge", 0.625, 0.375, 0.2156], ["Ge", 0.875, 0.125, 0.2156], ["Ge", 0.625, 0.875, 0.2156], ["Ge", 0.875, 0.625, 0.2156], ["Ge", 0.0, 0.25, 0.1725], ["Ge", 0.25, 0.0, 0.1725], ["Ge", 0.0, 0.75, 0.1725], ["Ge", 0.25, 0.5, 0.1725], ["Ge", 0.5, 0.25, 0.1725], ["Ge", 0.75, 0.0, 0.1725], ["Ge", 0.5, 0.75, 0.1725], ["Ge", 0.75, 0.5, 0.1725], ["Ge", 0.125, 0.125, 0.1294], ["Ge", 0.375, 0.375, 0.1294], ["Ge", 0.125, 0.625, 0.1294], ["Ge", 0.375, 0.875, 0.1294], ["Ge", 0.625, 0.125, 0.1294], ["Ge", 0.875, 0.375, 0.1294], ["Ge", 0.625, 0.625, 0.1294], ["Ge", 0.875, 0.875, 0.1294], ["Ge", 0.007, 0.9894, 0.0873], ["Ge", 0.246, 0.2572, 0.0889], ["Ge", 0.9928, 0.5064, 0.0845], ["Ge", 0.2509, 0.7475, 0.0849], ["Ge", 0.5004, 0.0045, 0.0853], ["Ge", 0.7509, 0.25, 0.0857], ["Ge", 0.4984, 0.496, 0.086], ["Ge", 0.7473, 0.755, 0.0843], ["Ge", 0.1273, 0.3826, 0.0459], ["Ge", 0.3712, 0.1389, 0.0467], ["Ge", 0.1206, 0.8645, 0.039], ["Ge", 0.3903, 0.6351, 0.0432], ["Ge", 0.6179, 0.3677, 0.0407], ["Ge", 0.8937, 0.1286, 0.0491], ["Ge", 0.6338, 0.8933, 0.0397], ["Ge", 0.8643, 0.6284, 0.0375], ["Ge", 0.0276, 0.2364, 0.0053], ["Ge", 0.2333, 0.024, 0.0087], ["Ge", 0.9578, 0.782, 0.9927], ["Ge", 0.2514, 0.5104, 0.0061], ["Ge", 0.4932, 0.2387, 0.9934], ["Ge", 0.7841, 0.0198, 0.9996], ["Ge", 0.5325, 0.7461, 0.9958], ["Ge", 0.7122, 0.5153, 0.9977], ["O", 0.2228, 0.5502, 0.7149], ["Ta", 0.2095, 0.1052, 0.5032], ["O", 0.0334, 0.6351, 0.8638], ["O", 0.8654, 0.7942, 0.5577], ["O", 0.0175, 0.4674, 0.6877], ["O", 0.7153, 0.7545, 0.4809], ["Ta", 0.096, 0.0382, 0.8348], ["Ta", 0.683, 0.1733, 0.6706], ["O", 0.7717, 0.1437, 0.9612], ["O", 0.8736, 0.9075, 0.977], ["O", 0.8286, 0.2939, 0.8863], ["O", 0.1026, 0.7859, 0.5491], ["O", 0.9668, 0.7286, 0.4876], ["O", 0.1803, 0.3092, 0.5711], ["Ta", 0.8254, 0.8886, 0.7982], ["O", 0.1495, 0.5832, 0.9735], ["Ta", 0.991, 0.7481, 0.5908], ["O", 0.3879, 0.8854, 0.8924], ["O", 0.7223, 0.4249, 0.9525], ["O", 0.8055, 0.1816, 0.8052], ["O", 0.2228, 0.691, 0.8993], ["Ta", 0.5072, 0.3996, 0.8114], ["Ta", 0.445, 0.0774, 0.5985], ["O", 0.3138, 0.4116, 0.9706], ["O", 0.1565, 0.0133, 0.6333], ["O", 0.6498, 0.3097, 0.8225], ["O", 0.1791, 0.4915, 0.6299], ["O", 0.4136, 0.3594, 0.8546], ["O", 0.593, 0.7011, 0.7668], ["O", 0.9899, 0.155, 0.6108], ["O", 0.3226, 0.0111, 0.4803], ["O", 0.4724, 0.2879, 0.9415], ["O", 0.5111, 0.2817, 0.7635], ["O", 0.3499, 0.3724, 0.6923], ["Ta", 0.4191, 0.0057, 0.8488], ["O", 0.5196, 0.7207, 0.867], ["Ta", 0.9405, 0.6081, 0.6912], ["O", 0.8901, 0.9265, 0.4555], ["O", 0.0133, 0.3455, 0.8444], ["O", 0.9345, 0.9647, 0.8311], ["Ta", 0.8689, 0.2579, 0.5921], ["O", 0.7677, 0.2869, 0.6355], ["Ta", 0.107, 0.6544, 0.5091], ["O", 0.8769, 0.3691, 0.4508], ["O", 0.0456, 0.7168, 0.7093], ["O", 0.3975, 0.4745, 0.7701], ["O", 0.5896, 0.5918, 0.4471], ["O", 0.135, 0.9518, 0.7807], ["Ta", 0.6479, 0.1571, 0.785], ["O", 0.5823, 0.8203, 0.6953], ["O", 0.4553, 0.8762, 0.8129], ["O", 0.5151, 0.1029, 0.8138], ["O", 0.1332, 0.874, 0.8558], ["O", 0.0931, 0.1691, 0.7973], ["Ta", 0.2564, 0.5828, 0.7666], ["O", 0.9806, 0.7119, 0.9445], ["O", 0.9427, 0.8884, 0.6261], ["Ta", 0.7208, 0.5862, 0.7798], ["Ta", 0.0862, 0.8702, 0.7368], ["Ta", 0.0811, 0.306, 0.8986], ["O", 0.1425, 0.7661, 0.6258], ["O", 0.1525, 0.2614, 0.6496], ["Ta", 0.4989, 0.4009, 0.7172], ["O", 0.3674, 0.7398, 0.6633], ["O", 0.6344, 0.4619, 0.7554], ["O", 0.5002, 0.0749, 0.8935], ["Ta", 0.8347, 0.3321, 0.8305], ["O", 0.3178, 0.1057, 0.5579], ["Ta", 0.0761, 0.328, 0.7837], ["Ta", 0.4784, 0.7128, 0.706], ["O", 0.2423, 0.255, 0.4832], ["O", 0.5892, 0.3134, 0.682], ["O", 0.2237, 0.882, 0.7024], ["Ta", 0.1891, 0.1611, 0.5981], ["O", 0.006, 0.5944, 0.5659], ["O", 0.3484, 0.1799, 0.626], ["O", 0.1663, 0.4696, 0.7961], ["Ta", 0.1188, 0.4632, 0.579], ["Ta", 0.3918, 0.7007, 0.9056], ["Ta", 0.4701, 0.9837, 0.9414], ["O", 0.5396, 0.0926, 0.9783], ["Ta", 0.0711, 0.5847, 0.9225], ["O", 0.7048, 0.2119, 0.4727], ["O", 0.4098, 0.834, 0.4409], ["O", 0.184, 0.4542, 0.9008], ["O", 0.2191, 0.7123, 0.4738], ["O", 0.411, 0.537, 0.9067], ["O", 0.1347, 0.1269, 0.9886], ["O", 0.9212, 0.3558, 0.7746], ["O", 0.3773, 0.7122, 0.7555], ["O", 0.5575, 0.1177, 0.5578], ["O", 0.9143, 0.6551, 0.6384], ["O", 0.5224, 0.5553, 0.6948], ["Ta", 0.4793, 0.7131, 0.8115], ["O", 0.8215, 0.6025, 0.7333], ["O", 0.2093, 0.5432, 0.5412], ["O", 0.0518, 0.519, 0.4785], ["O", 0.9591, 0.3847, 0.5789], ["O", 0.1437, 0.7141, 0.7833], ["O", 0.6224, 0.6296, 0.9777], ["O", 0.5573, 0.0209, 0.4808], ["O", 0.6752, 0.1457, 0.7277], ["O", 0.3826, 0.9304, 0.6136], ["O", 0.7673, 0.9795, 0.5221], ["O", 0.0035, 0.2437, 0.9455], ["O", 0.2685, 0.0596, 0.8414], ["O", 0.9157, 0.863, 0.7531], ["O", 0.3984, 0.4035, 0.4484], ["Ta", 0.156, 0.7209, 0.8435], ["O", 0.0587, 0.1412, 0.8759], ["Ta", 0.8425, 0.8341, 0.5005], ["O", 0.5731, 0.0927, 0.6407], ["O", 0.3214, 0.9788, 0.966], ["O", 0.1392, 0.3165, 0.7312], ["O", 0.027, 0.997, 0.7042], ["O", 0.2381, 0.2514, 0.9056], ["Ta", 0.1833, 0.3918, 0.6812], ["Ta", 0.6665, 0.1025, 0.5135], ["Ta", 0.9802, 0.0235, 0.6508], ["O", 0.888, 0.3382, 0.9978], ["O", 0.9752, 0.4509, 0.9223], ["O", 0.7951, 0.4922, 0.8209], ["O", 0.5719, 0.8629, 0.9529], ["O", 0.6984, 0.9879, 0.7885], ["O", 0.8258, 0.0817, 0.6634], ["O", 0.3216, 0.6562, 0.8283], ["Ta", 0.2589, 0.8565, 0.6468], ["O", 0.567, 0.552, 0.8222], ["O", 0.7797, 0.7352, 0.8104], ["O", 0.1102, 0.0912, 0.551], ["Ta", 0.8266, 0.2961, 0.9472], ["Ta", 0.3524, 0.3778, 0.9154], ["O", 0.7815, 0.2007, 0.5507], ["O", 0.0847, 0.0691, 0.4679], ["O", 0.4041, 0.7256, 0.96]]}, "definitions": "The barrier for holes is the channel's valence edge less the insulator's, and that for electrons is the insulator's conduction edge less the channel's. By our own rule, the glass's valence edge passes over one filled level for every 20 anions, which in oxides usually puts it 0.2 to 0.7 eV under the highest, and with nitrogen can put it further. Its conduction edge passes over up to as many empty levels that are spread over fewer than ten atoms.", "run_times": ["r²SCAN and HSE06 on the channel's crystal in our DFT code (8 atoms): 44 s on 16 vCPUs (Intel Xeon).", "melt, quench and vibrations of the glass with PET-MAD, 6 runs (98 atoms): 900 to 1,981 s each on 4 vCPUs (AMD EPYC, Intel Xeon).", "r²SCAN relaxation of the glass in our DFT code, 6 runs (98 atoms): 135 to 507 s each on 16 vCPUs (AMD EPYC, Intel Xeon).", "levels of the glass in our DFT code, once with HSE06 and twice with dielectric-dependent PBE0, 6 runs (98 atoms): 205 to 414 s each on 16 vCPUs (AMD EPYC).", "melt and quench of the insulator on the channel with PET-MAD, 10 runs (223 atoms): 546 to 2,212 s each on 16 vCPUs (AMD EPYC, Intel Xeon).", "r²SCAN relaxation of the stack in our DFT code, 10 runs (223 atoms): 285 to 540 s each on 16 vCPUs (AMD EPYC, Intel Xeon)."]}